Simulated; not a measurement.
{"formula": "Ba3SrN2F2", "space_group": "Cm", "property": "vacancy", "of": {"defect": "Sr vacancy", "charge": 0}, "method": {"name": "r²SCAN supercell, relaxed in a fixed cell", "program": "dft", "known_error": "In 25 pure metals the vacancy's energy was 0.3 eV from the measured one on average and up to 1.1 eV off, and five vacancies other than O's in compounds with a gap were 0.2 to 1.1 eV too low; no alloy or metallic compound was checked, and of magnetic compounds only two oxides, whose O vacancies were 0.3 and 0.9 eV too high."}, "notes": ["It is in a supercell of 64 atoms that repeats every 10.4 Å.", "In the compound the chemical potential of Sr is at most its element's, and wherever it is lower, the vacancy costs less by as much.", "Only the neutral defect was calculated, though in a crystal with a gap a charged one may cost less.", "The remaining notes are on the crystal's structure and ground state.", "The gap in r²SCAN is typically 20 to 30% too narrow, by our tests."], "caution": "Some of these results are doubtful; see the notes after them.", "values": {"formation_energy_with_its_atom_put_in_its_element_eV": 3.85, "the_same_with_no_atom_moved_eV": 5.44, "element_as": "fcc Sr (space group Fm-3m, ferromagnetic in r²SCAN, unlike the real metal; the moments lower that metal by about 8 meV per Sr atom)", "change_of_net_moment_muB": 2.0}, "structure": {"cell": {"a": 13.252, "b": 3.918, "c": 6.832, "beta": 99.78}, "sites": [["Ba", "2a", 0, 0, 0], ["Ba", "2a", 0.2276, 0, 0.7363], ["Ba", "2a", 0.4973, 0, 0.4917], ["Sr", "2a", 0.7211, 0, 0.2358], ["N", "2a", 0.1115, 0, 0.3585], ["N", "2a", 0.6103, 0, 0.8665], ["F", "2a", 0.3428, 0, 0.1334], ["F", "2a", 0.8486, 0, 0.5698]], "relaxed_in": "r²SCAN", "starting_structure": "a calculated one, made by putting other elements into a structure from the Materials Project or the Crystallography Open Database and relaxing it with the learned potential PET-OMat"}, "ground_state": {"method": "r²SCAN", "program": "dft", "energy_above_hull_meV_per_atom": 3, "magnetic_order": "none"}, "notes_on_the_results": {"notes": ["Relaxing moves the nearest atoms: 3 F by 0.48 Å outwards on average; 3 N by 0.30 Å outwards on average. The distances that shorten by 0.4 Å or more, to under 3.6 Å, are 1 Ba–F from 3.27 to 2.74 Å and 2 F–F from 3.92 to 3.51 Å.", "The crystal's gap in r²SCAN is 1.47 eV, and the vacancy leaves 2.0 empty states in it, about 0.6 eV above the valence band.", "Many real oxides, nitrides and halides trap a hole on one or two anions beside a cation's vacancy, and a functional without exact exchange tends to spread it. So such a vacancy's empty levels may lie much deeper in the gap, and nothing here shows that it is a shallow acceptor.", "A learned potential (PET-OMat) gave DFT its first guess. It also pushed the atoms around this vacancy to look for other minima, and the lowest that it reached in that way led DFT to a higher form. From the undistorted crystal, DFT reached the same energy. Four further starting structures for DFT had a new bond between two of the vacancy's anions. Those gave no clearly lower form. Also relaxed: the same site from a pushed guess, 0.35 eV higher (its largest move is N's 1.76 Å, its shortest new contact is N–N at 1.34 Å and its highest filled level lies about 1.1 eV above the valence band)."]}, "run_times": {"this_property": ["The learned potential PET-OMat, relaxations of a supercell with a vacancy (63 atoms, 1 defect position): 49 s on 16 vCPUs (AMD EPYC).", "r²SCAN relaxation in a fixed cell, 14 runs (9 k-points): from 19 s (64 atoms, 5 steps) to 3.4 min (63 atoms, spin-polarised, 11 steps) on 16 vCPUs, summing to 28 min.", "r²SCAN single point, 22 runs (63 atoms, spin-polarised): from 25 s to 3.1 min (both of those: 9 k-points) on 16 vCPUs, summing to 28 min.", "r²SCAN single point, 2 runs (8 atoms): 12 s (72 k-points) and 17 s (128 k-points) on 4 vCPUs (Intel Xeon).", "Together these used 15 vCPU-hours.", "Its runs, timed or not, include those on the perfect crystal, but not any shared ones behind its element's energy."]}}